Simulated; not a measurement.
{"material": "amorphous Ti₅₀La₂₈Ge₁₃Ta₉ oxide", "family": "optical oxide films and glasses", "design": {"base": "Ti", "second": "Ta", "second_percent": 9, "third": "La", "third_percent": 28, "fourth": "Ge", "fourth_percent": 13}, "nominal_atomic_percent": {"Ge": 4.48, "La": 9.64, "O": 65.58, "Ta": 3.1, "Ti": 17.21}, "method": "One cell of this glass, which learned potentials quenched from the melt and DFT then relaxed. One cell's values scatter about the glass's. Springs kept the hot anions from pairing. So fast a quench leaves more disorder than a real glass has, and the composition may really crystallise or unmix. VASP then calculated the cells in r²SCAN+rVV10 at one k-point, without spin. A cell counts as relaxed if no force is over 0.15 eV/Å. A learned potential proposes how the ions follow a strain or a field, and directions in which it slides are pinned. That can leave one cell's modulus a fifth too high. The moduli are Voigt's averages, an upper bound. Neighbours are counted within 1.32 times the cation's usual distance to its three nearest anions, and their means are over the cations. The mean bond length averages each kind of bond's median. The formation energy is from the elements' crystals and molecules, whose runs had their own cutoff and k-meshes, with no correction. The electrons' responses are plain r²SCAN's. The spectrum is of independent electrons on a finer mesh, with the empty bands raised by HSE06's shift. Tauc's line is fitted where α is 30,000 to 200,000 per cm, and no gap is given where it ends well below the cells' lowest transitions. The index is at 633 nm, from ε∞ in a finite field, with that spectrum's dispersion.", "check_against_measurements": {"summary": "Against measurements on dense films and bulk glasses of oxides and oxynitrides, this method's mean error, and its root-mean-square error in a change, were: density 1% low and 5% (45 cases); Young's modulus 18% low and 21% (29 cases); index 1% high and 3% (34 cases); dielectric constant κ 3% low and 37% (76 cases); Tauc gap 13% low and 23% (31 cases, and 1 with no value). Over amorphous materials of all sorts, they were 1% high and 2% for 50 bond lengths, and 1% high and 13% for 53 coordination numbers. No formation energy or thermal conductivity was compared.", "properties": {"density": {"bar": "met", "least_change_taken_as_resolved": "12%"}, "Young's modulus": {"bar": "missed, with an error in a change of 21% (23% among films), against a bar of 11% and 64% for predicting no change", "least_change_taken_as_resolved": "26%"}, "refractive index": {"bar": "missed, with an error in a change of 4.1% among films, against a bar of 3.5% and 19% for predicting no change", "least_change_taken_as_resolved": "7%"}, "dielectric constant κ": {"bar": "missed, with an error in a change of 37% (45% among films), against a bar of 15% and 90% for predicting no change", "least_change_taken_as_resolved": "57%"}, "Tauc gap": {"bar": "missed, with an error in a change of 23%, against a bar of 9% and 39% for predicting no change", "least_change_taken_as_resolved": "26%"}, "mean bond length": {"bar": "missed, with an error in a change of 2.7% among films, against a bar of 2% and 22% for predicting no change", "least_change_taken_as_resolved": "4%"}, "mean coordination number": {"bar": "missed, with an error in a change of 13% (15% among films), against a bar of 10% and 69% for predicting no change", "least_change_taken_as_resolved": "17%"}}}, "atoms_in_the_cell": {"Ge": 5, "La": 9, "O": 65, "Ta": 3, "Ti": 17}, "density_g_per_cm3": 4.956, "youngs_modulus_gpa": 75.443, "mean_coordination": 5.824, "mean_bond_length_angstrom": 2.129, "formation_energy_ev_per_atom": -3.186, "static_dielectric_constant": 16.879, "refractive_index": 2.079, "tauc_gap_ev": 4.501, "bulk_modulus_gpa": 77.49, "shear_modulus_gpa": 28.198, "electronic_dielectric_constant": 4.15, "hse06_gap_between_levels_at_gamma_ev": 4.416, "failures": [], "structure_from_the_learned_potential": {"cubic_cell_side_angstrom": 11.059, "positions_angstrom": {"Ge": [[4.22, 4.64, 9.894], [6.614, 8.492, 10.874], [5.761, 8.396, 5.727], [9.56, 0.124, 1.071], [9.775, 6.058, 2.674]], "La": [[1.959, 6.936, 4.372], [1.214, 10.637, 10.607], [0.559, 10.705, 4.103], [9.168, 8.032, 5.353], [7.475, 4.102, 4.198], [2.846, 2.536, 2.636], [3.884, 7.837, 8.654], [0.685, 6.751, 10.666], [3.469, 1.613, 7.738]], "O": [[5.131, 3.36, 3.154], [4.188, 9.098, 5.397], [5.83, 3.898, 10.373], [3.504, 10.775, 1.24], [9.919, 4.403, 3.348], [3.054, 0.7, 4.198], [5.194, 7.482, 10.67], [3.153, 6.098, 10.254], [7.174, 1.86, 7.466], [7.725, 1.598, 4.782], [4.992, 5.375, 8.443], [2.739, 6.205, 6.987], [9.933, 6.123, 9.17], [7.409, 8.227, 1.365], [2.333, 8.624, 0.219], [5.881, 10.764, 3.634], [7.527, 3.633, 1.906], [2.132, 9.126, 3.236], [9.013, 10.05, 4.095], [10.632, 8.709, 10.299], [3.101, 3.398, 9.407], [0.513, 5.275, 5.753], [10.775, 3.944, 10.612], [6.012, 10.146, 11.059], [5.422, 1.414, 9.236], [10.057, 0.708, 6.071], [0.926, 2.776, 6.316], [8.29, 0.731, 2.079], [9.858, 8.601, 7.581], [1.509, 0.025, 6.808], [10.691, 10.797, 8.634], [4.164, 5.955, 4.704], [6.629, 7.871, 4.331], [5.052, 0.566, 6.342], [1.846, 2.183, 0.559], [10.177, 6.284, 1.066], [1.268, 1.688, 8.942], [10.35, 1.209, 10.918], [8.092, 6.272, 3.2], [6.165, 4.511, 6.241], [6.962, 9.598, 6.246], [8.178, 6.226, 6.457], [9.35, 3.454, 5.676], [2.59, 6.714, 1.94], [9.766, 2.254, 8.169], [8.117, 10.701, 8.458], [1.68, 8.65, 8.449], [5.348, 9.735, 8.385], [7.684, 8.07, 9.573], [3.339, 3.764, 6.52], [0.776, 4.435, 8.519], [7.892, 4.343, 8.578], [10.679, 7.1, 3.742], [7.941, 2.039, 10.229], [4.754, 8.052, 2.127], [10.987, 10.52, 1.793], [0.549, 8.794, 5.648], [3.926, 4.481, 0.803], [5.771, 5.732, 1.83], [0.512, 1.988, 3.678], [1.682, 4.344, 3.675], [8.752, 10.397, 10.761], [5.042, 1.899, 0.919], [5.552, 7.109, 6.899], [3.317, 0.06, 9.67]], "Ta": [[0.178, 3.622, 4.52], [5.784, 3.665, 1.434], [4.716, 0.393, 10.879]], "Ti": [[6.837, 2.775, 9.133], [6.432, 10.827, 7.603], [4.052, 6.412, 1.007], [0.527, 9.421, 7.373], [0.281, 1.314, 7.315], [6.948, 5.59, 7.481], [9.226, 9.073, 9.269], [4.477, 10.875, 4.776], [1.308, 3.025, 10.167], [9.213, 0.885, 9.436], [1.663, 4.636, 6.976], [7.7, 0.119, 3.69], [3.148, 9.003, 1.788], [6.489, 7.283, 2.58], [8.712, 1.94, 6.363], [9.922, 4.445, 9.066], [4.361, 5.318, 6.295]]}}, "structure_relaxed_by_dft": {"cubic_cell_side_angstrom": 11.034, "positions_angstrom": {"Ge": [[4.202, 4.64, 9.871], [6.593, 8.485, 10.855], [5.757, 8.386, 5.712], [9.508, 0.087, 1.084], [9.732, 6.013, 2.653]], "La": [[1.976, 6.91, 4.34], [1.223, 10.637, 10.601], [0.567, 10.663, 4.092], [9.173, 7.999, 5.335], [7.461, 4.027, 4.187], [2.865, 2.514, 2.623], [3.882, 7.823, 8.625], [0.7, 6.759, 10.691], [3.418, 1.621, 7.683]], "O": [[5.146, 3.354, 3.137], [4.155, 9.055, 5.424], [5.834, 3.903, 10.332], [3.448, 10.858, 1.238], [9.909, 4.366, 3.341], [3.038, 0.696, 4.206], [5.173, 7.474, 10.647], [3.108, 6.099, 10.199], [7.164, 1.855, 7.439], [7.703, 1.555, 4.761], [4.979, 5.377, 8.419], [2.758, 6.222, 6.933], [9.889, 6.172, 9.189], [7.381, 8.207, 1.38], [2.434, 8.584, 0.247], [5.827, 10.684, 3.633], [7.532, 3.664, 1.866], [2.162, 9.109, 3.224], [8.982, 10.01, 4.076], [10.63, 8.716, 10.312], [3.091, 3.398, 9.341], [0.524, 5.259, 5.74], [10.724, 3.93, 10.566], [5.972, 10.134, 0.039], [5.411, 1.418, 9.186], [10.048, 0.661, 6.059], [0.953, 2.766, 6.34], [8.229, 0.718, 2.074], [9.841, 8.6, 7.564], [1.528, 0.011, 6.822], [10.671, 10.768, 8.629], [4.21, 5.97, 4.668], [6.642, 7.876, 4.321], [5.027, 0.564, 6.345], [1.837, 2.195, 0.544], [10.108, 6.229, 1.034], [1.228, 1.705, 8.944], [10.298, 1.176, 10.91], [8.045, 6.22, 3.191], [6.173, 4.499, 6.239], [6.943, 9.603, 6.241], [8.197, 6.195, 6.44], [9.354, 3.404, 5.66], [2.514, 6.594, 1.935], [9.738, 2.214, 8.134], [8.095, 10.658, 8.45], [1.664, 8.6, 8.468], [5.342, 9.717, 8.41], [7.661, 8.039, 9.553], [3.343, 3.776, 6.48], [0.772, 4.501, 8.511], [7.897, 4.343, 8.552], [10.649, 7.068, 3.709], [7.911, 2.029, 10.192], [4.716, 8.024, 2.151], [10.949, 10.475, 1.806], [0.571, 8.757, 5.64], [3.901, 4.476, 0.753], [5.721, 5.731, 1.787], [0.532, 1.962, 3.695], [1.702, 4.317, 3.671], [8.698, 10.342, 10.74], [5.016, 1.928, 0.886], [5.578, 7.095, 6.886], [3.285, 0.088, 9.627]], "Ta": [[0.19, 3.602, 4.523], [5.783, 3.693, 1.406], [4.708, 0.431, 10.808]], "Ti": [[6.829, 2.787, 9.096], [6.411, 10.811, 7.602], [3.975, 6.433, 0.991], [0.546, 9.387, 7.367], [0.274, 1.301, 7.308], [6.951, 5.601, 7.467], [9.216, 9.026, 9.266], [4.446, 10.829, 4.793], [1.305, 3.058, 10.137], [9.188, 0.86, 9.421], [1.682, 4.662, 6.972], [7.651, 0.077, 3.675], [3.215, 9.097, 1.795], [6.468, 7.245, 2.586], [8.699, 1.891, 6.341], [9.886, 4.496, 9.039], [4.379, 5.319, 6.265]]}}, "run_times": ["melt and quench on the learned potential PET-MAD-S 1.6 (with VASP's single points, to correct its pressure), 6 runs (96 to 104 atoms): 9,037 to 14,519 s each on 4 vCPUs (AMD EPYC).", "r²SCAN+rVV10 relaxation in VASP, 6 runs (96 to 104 atoms): 1,707 to 3,085 s each on 16 vCPUs (AMD EPYC, Intel Xeon).", "r²SCAN response to a field in VASP, 4 runs (99 to 104 atoms): 1,836 to 4,174 s each on 16 vCPUs (AMD EPYC, Intel Xeon).", "r²SCAN+rVV10 force constants in VASP, 4 runs (99 to 104 atoms): 1,896 to 4,065 s each on 16 vCPUs (AMD EPYC).", "r²SCAN+rVV10 elastic constants in VASP, 6 runs (96 to 104 atoms): 2,926 to 6,471 s each on 16 vCPUs (AMD EPYC, Intel Xeon).", "HSE06 levels in VASP, 4 runs (99 to 104 atoms): 252 to 521 s each on 16 vCPUs (AMD EPYC, Intel Xeon).", "r²SCAN optical spectrum in VASP, 4 runs (99 to 104 atoms): 673 to 1,876 s each on 16 vCPUs (AMD EPYC, Intel Xeon)."]}